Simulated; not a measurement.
{"formula": "Cs6HBr2Cl3", "space_group": "C2/m", "property": "spin–orbit splittings at the band edges", "method": {"name": "r²SCAN with spin–orbit coupling", "program": "dft", "known_error": "In our tests on 11 semiconductors with no atom heavier than tellurium, r²SCAN's split-off energies were typically 5% under the measured ones (in Carrier and Wei, arXiv:cond-mat/0403409), while its gaps are usually too narrow, and its spin splittings have had only one test against measurement (Sakano et al., arXiv:1205.3005)."}, "notes": ["The bands, and so the gap, were made self-consistent with spin–orbit coupling, with no atom moved.", "The crystal has an inversion, which with time reversal keeps every level twofold, so no band's spins are split.", "Coordinates of k are in the reciprocal axes of the conventional cell.", "The remaining notes are on the crystal's structure and ground state.", "The gap in r²SCAN+rVV10 is typically 20 to 30% too narrow, by our tests."], "values": {"r²SCAN_gap_without_the_coupling_eV": 3.65, "r²SCAN_gap_with_the_coupling_eV": 3.65, "valence_top_at": "zone-boundary point k = (0.5, 0.5, −0.5)", "conduction_bottom_at": "Γ", "valence_spin_splitting_meV": 0, "valence_spin_splitting_coefficient_α_eV_Å": 0, "conduction_spin_splitting_meV": 0, "conduction_spin_splitting_coefficient_α_eV_Å": 0}, "structure": {"cell": {"a": 21.428, "b": 4.926, "c": 9.868, "beta": 103.26}, "sites": [["Cs", "4i", 0.1604, 0, 0.0722], ["Cs", "4i", 0.1642, 0, 0.5929], ["Cs", "4i", 0.4955, 0, 0.2362], ["H", "2a", 0, 0, 0], ["Br", "4i", 0.3351, 0, 0.6671], ["Cl", "2c", 0, 0, 0.5], ["Cl", "4i", 0.3297, 0, 0.162]], "relaxed_in": "r²SCAN+rVV10", "starting_structure": "a calculated one from the Alexandria database"}, "ground_state": {"method": "r²SCAN+rVV10", "program": "dft", "energy_above_hull_meV_per_atom": 49, "magnetic_order": "none"}, "notes_on_the_results": {"notes": ["Without the coupling, neither edge is a threefold level that lies clear of the other bands, so no split-off energy is given."]}, "run_times": {"this_property": ["r²SCAN single point (12 atoms, 25 k-points): 19 s on 4 vCPUs (Intel Xeon).", "r²SCAN single point (12 atoms, 96 k-points): 11 s on 16 vCPUs (Intel Xeon).", "r²SCAN single point with band energies, 2 runs (12 atoms, 25 k-points): 21 s (bands at 60 k-points) and 21 s (bands at 50 k-points) on 16 vCPUs (Intel Xeon).", "r²SCAN+SOC single point with band energies (12 atoms, 25 k-points, with a search for the band edges over many further k-points): 21 s on 16 vCPUs (Intel Xeon).", "Together these used 21 vCPU-minutes."]}}